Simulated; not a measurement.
{"formula": "B2S2O9", "space_group": "C2", "property": "lattice thermal conductivity", "of": {"temperature_K": 600}, "method": {"name": "the phonons' Boltzmann equation with three-phonon, four-phonon and isotope scattering, and wave-like tunnelling between branches, on forces from r²SCAN+rVV10", "program": "The DFT code, phono3py 4.13 and FourPhonon 1.3, with our own scripts for the force constants", "known_error": "In our test of r²SCAN+rVV10 near 300 K on 14 crystals of layers or chains, and none of molecules, it was typically a factor of 1.4 from the measured value, and mostly too high."}, "notes": ["The crystal is taken as perfectly ordered, and any mixing of its elements on one kind of site, as in a solid solution, would usually lower the conductivity, and greatly if their masses differ widely.", "The conductivity is a mean over directions, for the perfect lattice as it is at 0 K, whether or not that survives to this temperature.", "The force constants were fitted to the forces in 142 randomly displaced supercells, with Born charges found by perturbation theory with r²SCAN.", "The strongest bonds set the cubic forces' share, which says little of a loosely held atom.", "The carriers' medians are weighted by the heat that each mode carries, and that of the free path needn't be the product of the other two. These medians follow whichever modes still carry the heat, so more scattering can raise them.", "Branches are counted from the lowest at each wavevector.", "The phonons' mesh has 550 wavevectors, and a listed mode's share of the heat is that of all its equivalent wavevectors together. The modes nearest Γ also stand for the longer waves that the mesh misses, so their shares, and those of the lowest frequencies, depend on the mesh. The four-phonon rates are sampled at random, so the lifetime and share of a mode that is scattered mostly that way can be far off.", "Tunnelling between branches is in the conductivity, and is left out of the shares of the heat and of the medians.", "The grains' walls are taken to scatter every phonon.", "An element's sites are numbered in the order in which the structure lists them.", "Wavevectors q are in the reciprocal axes of the conventional cell.", "The remaining notes are on the crystal's structure and ground state.", "The gap in r²SCAN+rVV10 is typically 20 to 30% too narrow, by our tests."], "caution": "Some of these results are doubtful; see the notes after them.", "structure": {"cell": {"a": 7.769, "b": 4.151, "c": 8.459, "beta": 95.16}, "sites": [["B", "4c", 0.0019, 0, 0.8536], ["S", "4c", 0.1679, 0.4986, 0.7291], ["O", "2a", 0, 0.8552, 0], ["O", "4c", 0.0361, 0.7659, 0.7253], ["O", "4c", 0.1321, 0.2671, 0.8615], ["O", "4c", 0.166, 0.1614, 0.208], ["O", "4c", 0.1685, 0.3501, 0.5798]], "relaxed_in": "r²SCAN+rVV10", "starting_structure": "a calculated one from the Materials Project"}, "values": {"conductivity_W_per_m_K": 5.7, "conductivity_by_axis_W_per_m_K": {"a": 7.9, "b": null, "c": null}, "isotopically_pure_conductivity_W_per_m_K": 5.7, "conductivity_in_100_nm_grains_W_per_m_K": 5.0, "frequency_below_which_heat_is_carried_in_100_nm_grains_cm-1": {"50%": 138, "90%": 536}, "percent_of_heat_by_the_lowest_three_branches_in_100_nm_grains": 46, "lattice_thermal_diffusivity_mm2_per_s": 1.8, "isochoric_heat_capacity_MJ_per_m3_K": 3.18, "heat_carriers": {"median_free_path_nm": 7.1, "median_speed_km_per_s": 3.4, "median_lifetime_ps": 2.1, "percent_of_heat_capacity_that_carries_half_the_heat": 3.6}, "frequency_below_which_heat_is_carried_cm-1": {"50%": 127, "90%": 490}, "percent_of_heat_by_frequency_cm-1": {"0 to 100": 40, "100 to 200": 29, "200 to 300": 11, "300 to 400": 8, "400 to 500": 4, "500 to 600": 4, "600 to 700": 3, "over 700": 3}, "percent_of_heat_by_branch": {"1": 13, "2": 20, "3": 18, "4": 6, "5": 9, "6": 5, "7 to 39": 28}, "modes_that_carry_the_most_heat": [{"branch": 3, "at": "q = (1/5, 0, 0)", "equivalent_wavevectors": 2, "frequency_cm-1": 68, "speed_km_per_s": 7.4, "lifetime_ps": 9.2, "percent_of_heat": 2.3}, {"branch": 3, "at": "q = (1/5, 1/11, 0)", "equivalent_wavevectors": 4, "frequency_cm-1": 83, "speed_km_per_s": 6.6, "lifetime_ps": 6.1, "percent_of_heat": 1.9}, {"branch": 3, "at": "q = (0, 1/11, 0)", "equivalent_wavevectors": 2, "frequency_cm-1": 51, "speed_km_per_s": 6.8, "lifetime_ps": 11, "percent_of_heat": 1.8}, {"branch": 2, "at": "q = (0, 1/11, 1/5)", "equivalent_wavevectors": 4, "frequency_cm-1": 40, "speed_km_per_s": 4.8, "lifetime_ps": 9.9, "percent_of_heat": 1.6}, {"branch": 2, "at": "q = (1/5, 0, 0)", "equivalent_wavevectors": 2, "frequency_cm-1": 41, "speed_km_per_s": 4.8, "lifetime_ps": 14, "percent_of_heat": 1.4}, {"branch": 2, "at": "q = (1/5, 1/11, −1/5)", "equivalent_wavevectors": 4, "frequency_cm-1": 56, "speed_km_per_s": 4.5, "lifetime_ps": 8.8, "percent_of_heat": 1.1}, {"branch": 3, "at": "q = (0, 1/11, 1/5)", "equivalent_wavevectors": 4, "frequency_cm-1": 62, "speed_km_per_s": 6.5, "lifetime_ps": 3.9, "percent_of_heat": 1.1}, {"branch": 2, "at": "q = (1/5, 1/11, 0)", "equivalent_wavevectors": 4, "frequency_cm-1": 57, "speed_km_per_s": 5.0, "lifetime_ps": 5.8, "percent_of_heat": 1.0}], "heat_capacity_weighted_anharmonic_linewidth_percent_of_frequency": 2.1, "cubic_forces_at_classical_thermal_displacements_percent_of_harmonic": 18, "four_phonon_percent_of_heat_carrying_phonons_scattering": 21, "tunnelling_percent_of_conductivity": 9}, "ground_state": {"method": "r²SCAN+rVV10", "program": "dft", "energy_above_hull_meV_per_atom": 0, "magnetic_order": "none"}, "notes_on_the_results": {"notes": ["The lowest value by direction isn't settled, since much of it is tunnelling between modes, which this method overestimates across weakly bound layers or chains. So only the highest counts as a value.", "The conductivity would be 29% higher without four-phonon scattering, and 3% lower in the relaxation-time approximation.", "Our own correction for the longest sound waves, which phono3py's mesh samples poorly, gives 8% of the conductivity.", "Tunnelling isn't calculated again for the mean values without four-phonon scattering, with one isotope of each element and in grains, but is held at 0.54 W/(m K).", "By the fitted force constants, the lowest optical mode at Γ is 102 cm⁻¹, moving the atoms mostly along a, with 63% of its kinetic energy on O (21% on O4 and 18% on O3) and 29% on S; and the lowest mode of the waves that double the cell, at q = (0, 0, 1/2), is 43 cm⁻¹, moving the atoms mostly along b, with 62% of its kinetic energy on O (16% on O3 and 15% on O2), 27% on S and 10% on B.", "A separate calculation of its harmonic spectrum, by frozen waves, found no imaginary mode at its own wavevectors."]}, "run_times": {"this_property": ["Drawing of randomly displaced supercells: 2 s on 4 vCPUs (AMD EPYC).", "r²SCAN+rVV10 single point, 120 runs: from 5 s (39 atoms, 12 k-points) to 12 s (65 atoms, 2×2×2 k-mesh) on 16 vCPUs (AMD EPYC), summing to 16 min.", "r²SCAN+rVV10 single point, 26 runs: from 9 s (39 atoms, 2×2×2 k-mesh) to 20 s (52 atoms, 6 k-points) on 4 vCPUs (AMD EPYC), summing to 6.1 min.", "r²SCAN DFPT permittivity and Born charges with their ground state (13 atoms, 72 k-points, further k-points of its own for the field's response): 12 s on 16 vCPUs (AMD EPYC).", "phono3py and FourPhonon, phonon Boltzmann transport with three-phonon scattering and randomly sampled four-phonon processes, after a fit of force constants to given forces (13 atoms, 550 three-phonon q-points): 5.8 min on 16 vCPUs (AMD EPYC).", "Together these used 6.1 vCPU-hours."]}}